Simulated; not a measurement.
{"formula": "HfV2", "space_group": "I4_1/amd", "property": "relaxed structure and ground state", "method": {"name": "B3LYP", "program": "dft", "in_general": "The crystal is relaxed with density functional theory in a plane-wave PAW code, using B3LYP, a hybrid functional that was fitted to molecules, with a fifth of exact exchange, with spin. DFT starts from a learned potential's guess (PET-MAD or PET-OMat) where that lies near the starting structure, and from the starting structure too where the guess goes far. A few collinear magnetic orders are tried wherever a moment survives, and the relaxation keeps the starting symmetry unless such an order lowers it. All this is at 0 K, for perfectly ordered crystals, without zero-point energy, spin–orbit coupling, a Hubbard U or long-range dispersion forces. Here r²SCAN relaxes each crystal first and searches its magnetic orders. B3LYP then relaxes it again on a coarser k-mesh, and its energy is corrected to the usual mesh by the change that r²SCAN shows between the two. In HSE06, where we tested it, that leaves an error of about 2 meV per atom in an insulator, and up to 20 in a metal. Where both functionals give a crystal no moments and a gap of over 0.15 eV, and r²SCAN shows that the coarser mesh displaces its structure, that is corrected in the same way."}, "caution": "Some of these results are doubtful; see the notes after them.", "values": {"volume_Å3_per_atom": 17.6, "density_g_per_cm3": 8.82, "formation_energy_eV_per_atom": -0.07, "band_gap_eV": 0.0, "magnetic_order": "antiferromagnetic", "net_spin_moment_μB_per_formula_unit": 0.0, "largest_atomic_spin_moment_μB": 1.59}, "structure": {"origin_choice": 2, "cell": {"a": 5.639, "c": 6.641}, "sites": [["Hf", "4a", 0, 0.75, 0.125], ["V", "8d", 0, 0, 0.5]], "relaxed_in": "B3LYP", "starting_structure": "a measured one from the Crystallography Open Database", "before_relaxation": {"space_group": "Fd-3m", "origin_choice": 2, "cell": {"a": 7.387}, "sites": [["Hf", "8a", 0.125, 0.125, 0.125], ["V", "16d", 0.5, 0.5, 0.5]]}}, "measured": ["The calculation began from the structure of COD 1538991 (Rapp and Benediktsson, Physics Letters A 74, 449, 1979)."], "notes_on_the_results": {"notes": ["Relaxed HfV₂: space group I4_1/amd, 6 atoms in the primitive cell, 17.60 Å³ per atom, 8.82 g/cm³", "The crystal began in space group Fd-3m with 6 atoms in the primitive cell, and lost some of that symmetry.", "Neighbours: Hf has 12 V (4 at 2.86 and 8 at 3.26 Å) and 4 Hf at 3.27 Å. V has 6 V (4 at 2.59 and 2 at 2.82 Å) and 6 Hf (2 at 2.86 and 4 at 3.26 Å) [icosahedron].", "Formation energy: −0.070 eV per atom, from hcp Hf (space group P6_3/mmc) and bcc V (space group Im-3m, ferromagnetic in the lowest state that our search found in B3LYP, unlike the real metal).", "Magnetism: antiferromagnetic, with no net moment. Spins are opposed in half of the V–V pairs at 2.59 Å and in all at 2.82 Å. The moments within atomic spheres, whose radii are about 0.4 of each atom's shortest bond and so grow with it, are V ±1.59 μB. This order is the lowest that a search in r²SCAN found from eight collinear starts. B3LYP didn't give both parallel and opposed spins in states that can be compared, so no energy between orders is given. In r²SCAN itself, the best order with opposed spins lies 21 meV per V below parallel spins.", "A second start, with a U on the open shells, didn't converge in at least one of the states that were compared. So a lower state may have been missed, which can lie 0.2 eV per atom below this one.", "B3LYP began from r²SCAN's result, and ran on a coarser k-mesh. r²SCAN makes this crystal a metal, unlike B3LYP, so it can't correct the energy for that mesh, which may leave it off by a few meV per atom.", "r²SCAN had relaxed the crystal to 16.77 Å³ per atom.", "The first relaxation, in r²SCAN, ended with no gap, so B3LYP was also started from the starting structure. That start ended 60 meV per atom higher. The first one's result is given.", "Band gap (B3LYP): none, as the valence and conduction bands overlap, by at least 0.05 eV."]}, "run_times": {"this_calculation": ["r²SCAN single point, 32 runs: from 3 s (6 atoms, 7×7×7 k-mesh, light settings) to 2.8 min (12 atoms, 216 k-points, spin-polarised, light settings) on 4 vCPUs, summing to 25 min.", "r²SCAN single point, 7 runs (spin-polarised): from 22 s (6 atoms, 1,024 k-points) to 1.8 min (12 atoms, 490 k-points) on 16 vCPUs, summing to 7.1 min.", "r²SCAN relaxation, 2 runs (6 atoms, 7×7×7 k-mesh, spin-polarised): 54 s (5 steps) and 2.3 min (8 steps) on 4 vCPUs (Intel Xeon).", "r²SCAN relaxation (6 atoms, 7×7×7 k-mesh, spin-polarised, 8 steps): 15 s on one H100 GPU.", "r²SCAN relaxation, 3 runs (12 atoms, spin-polarised): from 37 s (192 k-points, 3 steps) to 4.8 min (245 k-points, 9 steps) on 16 vCPUs (Intel Xeon), summing to 6.7 min.", "B3LYP single point, 9 runs (spin-polarised): from 48 s (6 atoms, 5×5×5 k-mesh) to 14 min (12 atoms, 64 k-points) on 16 vCPUs, summing to 55 min.", "B3LYP single point, with its SCF unconverged, 6 runs (6 atoms, spin-polarised): from 20 s (5×5×5 k-mesh) to 66 s (128 k-points) on 16 vCPUs, summing to 4.4 min.", "B3LYP relaxation, 3 runs (spin-polarised): from 6.7 min (6 atoms, 128 k-points, 4 steps) to 29 min (12 atoms, 64 k-points, 8 steps) on 16 vCPUs, summing to 51 min.", "r²SCAN single point with band energies (12 atoms, 490 k-points, bands at 123 k-points, spin-polarised): 92 s on 16 vCPUs (AMD EPYC).", "B3LYP single point with band energies, stopped by an error, 2 runs (12 atoms, 64 k-points, bands at 8 k-points, spin-polarised): 10 to 21 min each on 16 vCPUs (AMD EPYC).", "B3LYP single point with band energies (12 atoms, 64 k-points, bands at 8 k-points, spin-polarised): 13 min on 16 vCPUs (Intel Xeon).", "Together these used 47 vCPU-hours and 15 s of an H100."]}}